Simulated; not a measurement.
{"formula": "Na3Ba(O2)4", "space_group": "I4/mmm", "property": "band gap", "method": {"name": "HSE06, without phonons or spin–orbit coupling", "program": "dft", "known_error": "In our tests HSE06 and r²SCAN disagreed on which magnets are half-metals, as on Co₂MnSi and Co₂FeSi, and we have no test of one spin's gap against measurement."}, "notes": ["HSE06 exaggerates a metal's splitting of the spins, and can make a half-metal of one that really has no such gap, or no moments.", "The calculation keeps the crystal's symmetry, so it could miss a gap that needs orbitals or charges to order, or atoms to pair.", "The remaining notes are on the crystal's structure and ground state.", "r²SCAN can give a metal moments that are too large, or that the real one lacks, and can choose the wrong order."], "caution": "The crystal's structure or ground state is in some doubt; see the notes after the results.", "structure": {"cell": {"a": 6.369, "c": 8.315}, "sites": [["Na", "2a", 0, 0, 0], ["Na", "4d", 0, 0.5, 0.25], ["Ba", "2b", 0, 0, 0.5], ["O", "16m", 0.2388, 0.2388, 0.1683]], "relaxed_in": "r²SCAN", "starting_structure": "a calculated one from the Alexandria database"}, "values": {"band_gap_eV": 0.0, "gap_of_one_spin_eV": 4.64, "sizes_of_the_largest_moments_within_atomic_spheres_μB": {"O": 0.26}}, "ground_state": {"method": "r²SCAN", "program": "dft", "energy_above_hull_meV_per_atom": 49, "band_gap_eV": 0.0, "magnetic_order": "ferromagnetic"}, "notes_on_the_results": {"notes": ["It is a half-metal in HSE06: the majority spin has a gap of 4.64 eV, with the Fermi level about 1.4 eV above the gap's lower edge.", "In r²SCAN it is a half-metal too.", "The remaining notes are on the crystal's structure and ground state.", "The crystal's O₂ or O₃ groups have unpaired electrons, which r²SCAN spreads into a band. The superoxides of K, Rb and Cs are really insulators (Kováčik et al., 2012, arXiv:1206.1423), and this crystal may well be one too."]}, "run_times": {"this_property": ["HSE06 single point with band energies (12 atoms, 5×5×5 k-mesh, bands at 9 k-points, spin-polarised): 29 s on 16 vCPUs (AMD EPYC)."]}}